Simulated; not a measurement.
{"formula": "SrTiO3", "space_group": "Pm-3m", "property": "a dopant's or impurity's charge states, levels and formation energy", "of": {"defect": "La on Sr's site"}, "series": ["Guests on Sr's site in SrTiO3 (Pm-3m)", "La on Sr's site in different crystals"], "results": {"r²SCAN": {"method": {"name": "r²SCAN supercell at one k-point, searched from several starting structures in PBEsol, corrected for its size, and set against HSE06's band edges, with the energies of the states that are stable or nearly so from a larger supercell of 130 atoms", "program": "VASP 6.6.1 for the supercells and the alignment of the band edges, and our DFT code for the host's permittivities, gap in HSE06 and competing phases, with our own scripts for the search, the relaxations and the size correction", "known_error": "As it's run here, 16 levels of single donors were 0.12 eV from measured ones on average, or 39% of their mean depth. It gave no value for 4 more, which may be the harder ones. The tests of the method as it's run here weren't blind: the calculation, and our rules for which values count, were refined after results on those cases had been seen, though nothing was fitted to them. With earlier builds and no larger supercell, a blind test missed our pass mark on 20 donors, whose depths were 0.15 eV from measured ones on average (75% of the mean depth). Formation energies were checked only for 8 interstitial 3d metals in Si, and were 0.43 eV (16%) from measured ones on average, and mostly too low.", "formation_energies": "They are VASP's, all raised by 0.06 eV, which is our DFT code's difference from it on single points at a charge of +1, each with its own elements. That is because VASP's PAW files here are lighter."}, "values": {"host_band_gap_in_HSE06_eV": 3.33, "stable_charges": [1, 0], "further_charges_may_be_stable": true, "transition_levels": [{"charges": "+1/0", "rests_on": "a hydrogen-like model with r²SCAN's band mass", "above_valence_band_eV": 3.33, "below_conduction_band_eV": 0.0, "kind": "shallow donor"}], "formation_energy_with_fermi_level_at_valence_band_top_eV": {"+1": -3.39, "0": -0.06}, "formation_energy_with_fermi_level_in_mid_gap_eV": -1.72, "growth_for_these_energies": {"favours_the_defect": "most", "chemical_potentials_from_elements_at_0_K_eV": {"La": -3.52, "Sr": -2.71}, "in_equilibrium_with": ["solid Sr₂LaTi₃O₉ (structure by analogy)"]}}, "bader_charges": {"method": "Bader's partition of r²SCAN's density in our DFT code, on VASP's structures and spins, in units of e. They are usually much smaller than formal charges.", "by_the_cell's_charge": {"+1": {"guest": 2.19, "atom_that_it_replaces": 1.63, "nearest_neighbours": [{"element": "O", "count": 12, "mean_charge": -1.31, "in_the_perfect_crystal": -1.32}]}}}, "second_code": {"method": "Our DFT code repeated the stable states in r²SCAN as single points on VASP's structures and spins, with its own PAW files and its own energies of the elements. It then searched each for a lower electronic state, with the spin free and the atoms held. The structures, the band edges, any change in a larger supercell and any hydrogen-like estimate are taken from the first calculation, so those aren't checked.", "formation_energy_from_the_elements_in_mid_gap": {"VASP_eV": -2.58, "dft_eV": -2.53, "difference_as_percent": 2.1}, "search_by_charge": {"+1": "It found no state more than 0.05 eV lower."}}}, "HSE06": {"method": {"name": "HSE06 supercell at one k-point, with the atoms relaxed from where r²SCAN left them after a search in PBEsol, and also from where the other hybrid did, and corrected for its size, with r²SCAN's changes of energy in a larger supercell of 130 atoms", "program": "Our DFT code, after the semilocal runs in VASP 6.6.1, with our own scripts for the search, the relaxations and the size correction", "known_error": "As it's run here, 19 levels of single donors were 0.10 eV from measured ones on average, or 32% of their mean depth. It gave no value for 1 more, which may be the harder ones. The tests of the method as it's run here weren't blind: the calculation, and our rules for which values count, were refined after results on those cases had been seen, though nothing was fitted to them. With an earlier build of VASP, no larger supercell and the atoms held, a blind test missed our pass mark on 20 donors, whose depths were 0.13 eV from measured ones on average (59% of the mean depth)."}, "values": {"host_band_gap_eV": 3.33, "stable_charges": [1, 0], "further_charges_may_be_stable": true, "transition_levels": [{"charges": "+1/0", "rests_on": "a hydrogen-like model with r²SCAN's band mass", "above_valence_band_eV": 3.33, "below_conduction_band_eV": 0.0, "kind": "shallow donor"}]}}, "DD-RSH-CAM": {"method": {"name": "DD-RSH-CAM supercell at one k-point, with the atoms relaxed from where r²SCAN left them after a search in PBEsol, and corrected for its size, with r²SCAN's changes of energy in a larger supercell of 130 atoms", "program": "Our DFT code, after the semilocal runs in VASP 6.6.1, with our own scripts for the search, the relaxations and the size correction", "known_error": "As it's run here, 20 levels of single donors were 0.15 eV from measured ones on average, or 50% of their mean depth, and mostly too deep. The tests of the method as it's run here weren't blind: the calculation, and our rules for which values count, were refined after results on those cases had been seen, though nothing was fitted to them. With an earlier build of VASP, no larger supercell and the atoms held, a blind test missed our pass mark on 17 donors, whose depths were 0.19 eV from measured ones on average (79% of the mean depth)."}, "values": {"host_band_gap_eV": 4.27, "stable_charges": [1, 0], "further_charges_may_be_stable": true, "transition_levels": [{"charges": "+1/0", "above_valence_band_eV": 3.96, "below_conduction_band_eV": 0.31}], "capture_of_a_carrier": {"charge_before": 0, "captures": "hole", "zero_phonon_line_eV": 3.96, "relaxation_energy_eV": 0.82, "mean_phonon_energy_meV": 96, "huang_rhys_factor": null, "classical_barrier_to_nonradiative_capture_eV": 3.0, "emission_peak_if_radiative_eV": 3.14, "emission_width_at_300_K_eV": 0.68}}}}, "agreement": "The functionals r²SCAN, HSE06 and DD-RSH-CAM agree that this defect can turn positive (a donor level), and that it is stable at a charge of +1 and 0. A level counts here however deep it is, and needn't dope the crystal. Further charges may be stable in each. The one level that can be compared is (+1/0): r²SCAN, HSE06 and DD-RSH-CAM put it 100%, 100% and 93% of the way up their gaps, and differ by 7% of the gap. In r²SCAN and HSE06 it is taken as shallow, with a hydrogen-like model's depth. These results aren't independent: the hybrids start from r²SCAN's structures and spins, or from each other's, and try no other charge, and r²SCAN takes HSE06's band edges.", "formation_energy_from_the_elements_in_mid_gap": {"about": "The guest comes from its element at 0 K, and any atom that it replaces returns to its own, so no compound limits their chemical potentials. The Fermi level is in the middle of HSE06's gap, and each method has its own lowest charge there. The elements have r²SCAN's structures and magnetic orders in each method, but for weak moments and moves worth under 0.05 eV, and any change that r²SCAN found in a larger supercell is added in each. Unless it's noted otherwise, the r²SCAN and rev-vdW-DF2 values are VASP's, shifted by our DFT code's difference from it on single points in r²SCAN. The HSE06 value comes from the same code and supercells as its levels, with no dispersion forces. The rev-vdW-DF2 value comes from single points in VASP on r²SCAN's structures and spins, at each charge within 0.5 eV of the lowest in r²SCAN. HSE06's and rev-vdW-DF2's formation energies haven't been checked against measurements. HSE06's value rests on elemental La, and a hybrid is poorly suited to a metal with partly filled d bands.", "r²SCAN": {"program": "VASP, shifted towards our DFT code", "charge": 1, "energy_eV": -2.53}, "HSE06": {"program": "our DFT code", "charge": 1, "energy_eV": -2.65, "by_charge_with_fermi_level_at_valence_band_top_eV": {"+1": -4.31}}, "rev-vdW-DF2": {"program": "VASP, shifted towards our DFT code", "charge": 1, "energy_eV": -2.28}, "agreement": {"on_the_sign": "they agree", "spread_eV": 0.37, "spread_as_percent_of_the_mean_size": 15}}, "explaining_quantities": {"about": "These are for the first supercell, and the charges that came out stable, except those whose energy is only an estimate. Each functional relaxes from the last one's structure, and stops once it's predicted to gain under 8 meV more (16 in r²SCAN, after its first step), so distances may be a few hundredths of an Å off its own minimum, or still the last one's. One k-point can split bonds that should be equal, by as much as 6% for a soft centre in a narrow gap, and so a splitting of that size doesn't show a real distortion. A guest's move off its site may be false too. Orbitals are Kohn–Sham ones at the supercell's one k-point, which misses the band edges, and count from that functional's own valence-band top with no correction for the cell's charge, so they aren't transition levels. The nearest atoms needn't all be bonded.", "host_band_edges_on_r²SCAN's_structure_with_the_mean_potentials_aligned": {"r²SCAN": {"valence_band_top_eV": 0.0, "conduction_band_bottom_eV": 2.24}, "HSE06": {"valence_band_top_eV": -0.7, "conduction_band_bottom_eV": 2.63}}, "r²SCAN": {"moments_and_shares": "within VASP's atomic spheres", "nearest_atoms_of_the_replaced_atom_Å": {"O": [2.76, 2.76, 2.76, 2.76, 2.76, 2.76, 2.76, 2.76, 2.76, 2.76, 2.76, 2.76]}, "by_charge": {"+1": {"no_atom_moved_in_this_functional": true, "nearest_atoms_Å": {"O": [2.68, 2.69, 2.7, 2.71, 2.71, 2.71, 2.71, 2.72, 2.72, 2.72, 2.73, 2.73]}, "guest_off_its_site_Å": 0.01, "largest_move_of_a_host_atom_Å": 0.08, "the_cell's_moment_μB": 0, "highest_filled_orbital": {"eV": -0.18, "percent_on_the_guest": 0}, "lowest_empty_orbital": {"eV": 2.64, "percent_on_the_guest": 0}}}}, "HSE06": {"moments_and_shares": "Hirshfeld's and Voronoi's, in our DFT code", "nearest_atoms_of_the_replaced_atom_Å": {"O": [2.76, 2.76, 2.76, 2.76, 2.76, 2.76, 2.76, 2.76, 2.76, 2.76, 2.76, 2.76]}, "by_charge": {"+1": {"nearest_atoms_Å": {"O": [2.69, 2.7, 2.71, 2.71, 2.72, 2.72, 2.72, 2.72, 2.72, 2.73, 2.74, 2.74]}, "guest_off_its_site_Å": 0.01, "largest_move_of_a_host_atom_Å": 0.07, "the_cell's_moment_μB": 0, "highest_filled_orbital": {"eV": -0.19, "percent_on_the_guest": 0}, "lowest_empty_orbital": {"eV": 3.77, "percent_on_the_guest": 0}}}}, "DD-RSH-CAM": {"moments_and_shares": "Hirshfeld's and Voronoi's, in our DFT code", "nearest_atoms_of_the_replaced_atom_Å": {"O": [2.76, 2.76, 2.76, 2.76, 2.76, 2.76, 2.76, 2.76, 2.76, 2.76, 2.76, 2.76]}, "by_charge": {"+1": {"nearest_atoms_Å": {"O": [2.69, 2.7, 2.71, 2.71, 2.71, 2.72, 2.72, 2.72, 2.72, 2.73, 2.74, 2.74]}, "guest_off_its_site_Å": 0.02, "largest_move_of_a_host_atom_Å": 0.06, "the_cell's_moment_μB": 0, "highest_filled_orbital": {"eV": -0.18, "percent_on_the_guest": 0}, "lowest_empty_orbital": {"eV": 4.72, "percent_on_the_guest": 0}}, "0": {"nearest_atoms_Å": {"O": [2.57, 2.63, 2.63, 2.67, 2.67, 2.7, 2.72, 2.76, 2.78, 2.78, 2.79, 2.85]}, "guest_off_its_site_Å": 0.0, "largest_move_of_a_host_atom_Å": 0.19, "the_cell's_moment_μB": 1, "moment_on_the_guest_μB": 0.0, "highest_filled_orbital": {"eV": 2.25, "percent_on_the_guest": 0}, "lowest_empty_orbital": {"eV": 4.75, "percent_on_the_guest": 0}}}}}, "structure": {"host": {"relaxed_in": "r²SCAN", "relaxed_by": "our DFT code", "cell": {"a": 3.907}, "sites": [["Sr", "1a", 0, 0, 0], ["Ti", "1b", 0.5, 0.5, 0.5], ["O", "3c", 0, 0.5, 0.5]], "starting_structure": "a measured one from the Crystallography Open Database"}, "defect_in_r²SCAN": {"supercell_vectors_Å": [[3.907, 7.813, 3.907], [3.907, 3.907, -7.813], [-3.907, 7.813, -3.907]], "the_16_nearest_atoms_from_the_guest_by_charge_Å": {"+1": [["O", -1.9, 0.0, -1.89], ["O", -1.9, 0.0, 1.91], ["O", 1.92, -1.91, 0.01], ["O", 0.01, 1.93, -1.9], ["O", -1.9, -1.93, 0.0], ["O", 0.01, 1.92, 1.91], ["O", 0.01, -1.92, -1.92], ["O", 1.92, 0.0, -1.92], ["O", 1.92, 0.01, 1.92], ["O", 0.01, -1.92, 1.93], ["O", 1.94, 1.92, 0.0], ["O", -1.93, 1.93, 0.01], ["Ti", -1.96, 1.95, -1.96], ["Ti", -1.96, -1.96, 1.96], ["Ti", 1.97, 1.96, -1.95], ["Ti", 1.96, 1.95, 1.97]]}}}, "notes": {"on all the methods": ["The perfect crystal gains by a distortion that a defect or a carrier set off in another calculation, so it is probably unstable at 0 K. These numbers count from the undistorted form, and a state whose cell has taken up that distortion comes out too low.", "Charges from +1 to −1 were calculated, in a supercell of 60 atoms whose images lie 9.6 Å apart. There, at one mean-value k-point, away from Γ, VASP relaxed 22 defect structures with PBEsol, and then, with r²SCAN, the best at each charge that the defect held. A relaxation stops, often at its first step in the second functional, once it is predicted to gain under 4 meV more in the first or 8 meV in the second (16 after its first step), and that gain is counted. One that runs out of steps may have up to 50 meV left. The size correction (after Kumagai and Oba) uses a static permittivity taken as over 200. In our DFT code's perturbation theory with r²SCAN a polar vibration is imaginary, at 91i cm⁻¹, so the crystal has no static permittivity of its own, and that vibration is taken as real and very soft. Of the structures in PBEsol, 12 began from random distortions, at a charge of +1. Where PBEsol left other forms near the best there, the lowest few were relaxed in r²SCAN too. That stage found no clearly lower state that is counted. Since the first supercell's size can decide between close structures, one more of them, at a charge of +1, was relaxed in r²SCAN in a larger one too. No clearly lower state came of that.", "Only the nearest neighbours are listed, so longer bonds may be left out.", "Every value leaves out spin–orbit coupling, which in r²SCAN narrows the host's gap by 0.02 eV (1%).", "The host was relaxed with its symmetry kept. On a coarser k-mesh that both codes took, VASP's gap with the supercell's PAW files differs from our DFT code's in HSE06 by −0.077 eV (−2.3%), and in DD-RSH-CAM by −0.089 eV (−2.1%). The conduction-band bottom is set by our DFT code's gap, so depths below it from VASP's cells would change by as much against VASP's own.", "DD-RSH-CAM's share of exact exchange comes from the electronic permittivity in r²SCAN, and wasn't made self-consistent. Fitted to the screening in the random-phase approximation on r²SCAN's bands, its inverse range is 1.43 Å⁻¹.", "The search can still miss a lower structure. In 91 settled defects of a random sample, twelve further random starting structures at each charge that they held lowered the least energy at some Fermi level by over 0.1 eV in 11, in r²SCAN's first supercell. The median of those falls was 0.4 eV (17% of the gap), and the largest 1.9 eV. Counting unstable charges too, 27 of 424 states fell by over 0.1 eV. This record's values include no such further random structures.", "To scale any error here, 0.1 eV is 3% of this crystal's gap in HSE06. The tests and other runs of ours that the methods' notes cite mostly used earlier builds of the programs."], "on r²SCAN": ["Aligned by the mean electrostatic potential, HSE06's valence-band top lies 0.70 eV below r²SCAN's, and its conduction-band bottom 0.39 eV above r²SCAN's, whose gap is 2.24 eV with the supercell's settings. Unless it is said below, a deep level stays put while those edges move, so its depth changes by that edge's shift.", "With r²SCAN, VASP also relaxed the states that are stable or nearly so in a larger supercell, of 130 atoms whose images lie 12.4 Å apart, and corrected them likewise. That changed their energies by +0.01 eV at +1. The results include those changes, while the structures are the first cell's. Any other charge takes the change of the nearest one that was repeated. Counting from the valence-band top, the first cell alone gave (+1/0) shallow, under 0.01 eV from the conduction-band bottom by a hydrogen-like model.", "The level (+1/0) is shallow: no deeper state of its electron was found by a search that began in PBEsol, and a hydrogen-like model with a calculated band mass of 0.89 free-electron masses binds it by under 0.01 eV.", "At a charge of +1, it has 12 O at 2.68 to 2.73 Å, where Sr had 12 O at 2.76 Å.", "Where La has a partly filled d or f shell, its levels are less sure, since r²SCAN misplaces such a shell. At a charge of −1 the extra electrons spread widely from each of the search's usual starting structures that settled in PBEsol, whose conduction band lies too low. So three distorted starting structures were relaxed again at a k-point where that band lies 0.10 eV higher. None gave a settled structure with those electrons localised in the gap. A DX centre isn't ruled out.", "O₂ is taken as no richer than at 1000 K and 1 bar, and all else is at 0 K. When neutral it costs about nothing, so it mixes freely with the host.", "In such a compound of Ti, HSE06's gap may be too wide as well as too narrow, and the levels' depths err with it. The edges' error also passes into the formation energies of charged states, and of those with a shallow or localised carrier.", "The chemical potentials rest on energies at 0 K in r²SCAN, by our DFT code, of the elements, the host and any competing phases, each relaxed within its symmetry and searched for lower magnetic states in small cells. Those phases were picked from lists of known and predicted crystals by earlier calculations and learned potentials' estimates, so one may have been missed. Unmeasured cells that seem to be only the host with a little of the guest weren't counted.", "The formation energy depends only on the difference between the two chemical potentials, and other pairs may give the same.", "The potentials depend on a compound of which our lists have no measured structure. If it isn't really so stable, the defect would usually cost less."], "on HSE06": ["Our DFT code then relaxed the perfect cell and three of the defect's structures in HSE06, on the same lattice. The perfect cell's atoms hardly moved. The valence-band top is the perfect cell's highest level, moved by HSE06's step from its k-point to the true top, and the gap of 3.3 eV is HSE06's by our DFT code.", "At each structure's end our DFT code searched for a lower electronic state, with the net spin free. The atoms were held in that search, so it can miss a state that is lower only once they have moved. For the states that count it found none more than 0.03 eV lower.", "At a charge of 0 the defect was also relaxed from the structure and spin that it has in DD-RSH-CAM, which gave no clearly lower state that it holds tightly.", "With r²SCAN, VASP also relaxed the states that are stable or nearly so in a larger supercell, of 130 atoms whose images lie 12.4 Å apart, and corrected them likewise. That changed their energies by +0.01 eV at +1. HSE06 wasn't run in that cell, and its energies at those charges are given the same changes. Any other charge takes the change of the nearest one that was repeated.", "As the Fermi level rises through the gap, the defect's charge goes from +1 to 0. (+1/0) is shallow: no deeper state of its electron was found, and a hydrogen-like model with a calculated band mass of 0.89 free-electron masses binds it by under 0.01 eV. No negative state was found to be stable in the gap.", "Counting from the valence-band top, the study from r²SCAN's energies, in the same gap, has (+1/0) shallow, under 0.01 eV from the conduction-band bottom by a hydrogen-like model.", "At a charge of +1, it has 12 O at 2.69 to 2.74 Å, where Sr had 12 O at 2.76 Å.", "In HSE06 some of the charge is in a band at a charge of 0, so that state is left out.", "The defect's own relaxation in HSE06 gained 0.00 eV at +1.", "Where La has a partly filled d or f shell, its levels are less sure, since its starting structures and spins come from semilocal functionals, and a hybrid too can misplace such a shell. At a charge of −1 the extra electrons spread widely from each of the search's usual starting structures that settled in PBEsol, whose conduction band lies too low. So three distorted starting structures were relaxed again at a k-point where that band lies 0.10 eV higher. None gave a settled structure with those electrons localised in the gap. A DX centre isn't ruled out.", "These further numbers aren't settled. A state at a charge of 0 isn't counted, since some of the charge is in a band. If it is counted, then by HSE06's own states, at +1 and 0, (+1/0) lies 0.23 eV inside the conduction band. The energy of so spread an electron depends on the cell. At its one k-point, the perfect crystal's lowest empty level lies 0.43 eV above the conduction-band bottom, and the electron gains up to 0.18 eV by exchange with itself.", "A shallow level's depth isn't the hybrid's own, since the model takes the mass and permittivity that the study in r²SCAN used. In such a compound of Ti, HSE06's gap may be too wide as well as too narrow, and the levels' depths err with it."], "on DD-RSH-CAM": ["Our DFT code then relaxed the perfect cell and two of the defect's structures in DD-RSH-CAM, on the same lattice. The perfect cell's atoms hardly moved. The valence-band top is the perfect cell's highest level, moved by DD-RSH-CAM's step from its k-point to the true top, and the gap of 4.3 eV is DD-RSH-CAM's by our DFT code. DD-RSH-CAM's share of exact exchange falls from 100% at short range to 18% at long range, which is the inverse of the crystal's electronic permittivity, and is half way between at 0.3 Å. Where a band edge is made of d levels whose shell isn't full, DD-RSH-CAM's gap can be far too wide: by 1 to 3 eV in the monoxides from MnO to NiO (Liu et al., 2020, J. Phys.: Condens. Matter 32, 015502). In our tests it is 0.7 eV too wide in TiO₂, whose shell is empty, and in LiCoO₂, whose cobalt has no moment, it is 6.5 eV where HSE06 gives 4.2.", "At each structure's end our DFT code searched for a lower electronic state, with the net spin free. The atoms were held in that search, so it can miss a state that is lower only once they have moved. For the states that count it found none more than 0.03 eV lower.", "With r²SCAN, VASP also relaxed the states that are stable or nearly so in a larger supercell, of 130 atoms whose images lie 12.4 Å apart, and corrected them likewise. That changed their energies by +0.01 eV at +1. DD-RSH-CAM wasn't run in that cell, and its energies at those charges are given the same changes. Any other charge takes the change of the nearest one that was repeated.", "As the Fermi level rises through the gap, the defect's charge goes from +1 to 0. (+1/0) lies 3.96 eV above the valence-band top and 0.31 eV below the conduction-band bottom. No negative state was found to be stable in the gap.", "Counting from the valence-band top, the study from r²SCAN's energies, in HSE06's gap of 3.3 eV, has (+1/0) shallow, under 0.01 eV from the conduction-band bottom by a hydrogen-like model.", "At a charge of +1, it has 12 O at 2.69 to 2.74 Å, where Sr had 12 O at 2.76 Å. At a charge of 0, with one unpaired electron and 79% of the atoms' spin on one Ti, it has 12 O at 2.57 to 2.85 Å, where Sr had 12 O at 2.76 Å.", "The defect's own relaxation in DD-RSH-CAM gained 0.00 eV at +1 and 0.44 eV at 0.", "At a charge of 0 the defect can capture a hole from the valence-band top, which frees 3.96 eV. The atoms then move, by 2.6 amu^½ Å in mass-weighted distance, and give 0.82 eV to phonons, so the emission peaks at 3.14 eV. Of that relaxation, 0.17 eV is the correction for the cell's size, mostly for the ions' polarisation beyond it. The motion and its forces are only those within the cell. By the forces that set off that motion, the phonons' mean energy is 96 meV. That makes the band 0.66 eV wide at half its height in the cold, and 0.68 eV at 300 K. The two states' parabolas cross 3.0 eV up, which is the classical barrier to capture without light. Any error in DD-RSH-CAM's gap passes into these energies. Stiff modes rule the phonons' mean energy, and far softer ones the atoms' motion, so that Huang–Rhys factor can't be trusted. This hybrid's light, as it's calculated here, wasn't checked against measurement.", "Where La has a partly filled d or f shell, its levels are less sure, since its starting structures and spins come from semilocal functionals, and a hybrid too can misplace such a shell. At a charge of −1 the extra electrons spread widely from each of the search's usual starting structures that settled in PBEsol, whose conduction band lies too low. So three distorted starting structures were relaxed again at a k-point where that band lies 0.10 eV higher. None gave a settled structure with those electrons localised in the gap. A DX centre isn't ruled out."]}, "run_times": ["HSE06 single point, with a search for lower states, in our DFT code (60 atoms): 207 s on 8 vCPUs (AMD EPYC).", "HSE06 relaxation, with a search for lower states, in our DFT code, 4 runs (60 atoms): 83 to 1,058 s each on 8 vCPUs (AMD EPYC, Intel Xeon).", "HSE06 band edges of the host in our DFT code (5 atoms): 6 s on 16 vCPUs (AMD EPYC).", "DD-RSH-CAM single point, with a search for lower states, in our DFT code, 2 runs (60 atoms): 123 to 386 s each on 8 vCPUs (AMD EPYC).", "DD-RSH-CAM relaxation, with a search for lower states, in our DFT code, 4 runs (60 atoms): 120 to 2,690 s each on 8 vCPUs (AMD EPYC, Intel Xeon).", "DD-RSH-CAM band edges of the host in our DFT code (5 atoms): 7 s on 16 vCPUs (AMD EPYC).", "HSE06 single point of a reference in our DFT code, 2 runs (1 to 4 atoms): 17 to 67 s each on 8 vCPUs (AMD EPYC).", "r²SCAN single point, with a search for lower states, in our DFT code, 2 runs (60 atoms): 43 to 119 s each on 8 vCPUs (AMD EPYC, Intel Xeon).", "r²SCAN single point of a reference in our DFT code, 2 runs (1 to 4 atoms): 3 to 5 s each on 8 vCPUs (AMD EPYC)."]}